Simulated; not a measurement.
{"formula": "Rb4Ag3F10", "space_group": "I4/mmm", "property": "magnetic moments under pressure", "method": {"name": "r²SCAN, from cells of slightly less and more volume with the shape and atoms relaxed, at 0 K", "program": "dft", "known_error": "In our tests of r²SCAN on three strongly magnetic metals, the net moment's fall with pressure was within 12% of the measured one in two of them, but three times too small in YFe₂, and in 29 crystals whose d ln m/d ln V was 1 or more, another meta-GGA found no magnetic order in half, and typically differed by a factor of two in the rest."}, "notes": ["The remaining notes are on the crystal's structure and ground state.", "Without a U, r²SCAN can turn an insulating oxide or halide with moments into a metal.", "r²SCAN can give a metal moments that are too large, or that the real one lacks, and can choose the wrong order."], "caution": "The crystal's structure or ground state is in some doubt; see the notes after the results.", "values": {"log_moment_slope_with_log_volume": 1.36, "hydrostatic_bulk_modulus_GPa": 53.9}, "structure": {"cell": {"a": 4.366, "c": 31.028}, "sites": [["Rb", "4e", 0, 0, 0.2983], ["Rb", "4e", 0, 0, 0.4313], ["Ag", "2a", 0, 0, 0], ["Ag", "4e", 0, 0, 0.1395], ["F", "4c", 0, 0.5, 0], ["F", "4e", 0, 0, 0.0698], ["F", "4e", 0, 0, 0.2099], ["F", "8g", 0, 0.5, 0.138]], "relaxed_in": "r²SCAN", "starting_structure": "a calculated one from the Alexandria database"}, "ground_state": {"method": "r²SCAN", "program": "dft", "energy_above_hull_meV_per_atom": 2, "magnetic_order": "ferrimagnetic", "kind_of_order_is_decided_in_this_method": false}, "notes_on_the_results": {"notes": ["With 2% less and more volume (steps of 0.02 in ln V), and the shape and atoms relaxed, in the same magnetic order, the pressure changes by +1.14 and −1.02 GPa, which is a bulk modulus of 53.9 GPa. Each 1% of volume changes a by 0.34% and c by 0.33%.", "The integral of the spin density's size, which is 0.09 μB per atom, changes by −3.29% when squeezed and by +2.16% when stretched, so d ln m/d ln V is 1.36. The net moment changes by −0.019 and +0.010 μB per formula unit.", "The remaining notes are on the crystal's structure and ground state.", "The magnetic order is undecided, since the lowest states are too close to rank with confidence."]}, "run_times": {"this_property": ["r²SCAN relaxation in a fixed cell, 7 runs (17 atoms, 288 k-points, spin-polarised): from 38 s (5 steps) to 62 s (3 steps) on 16 vCPUs (Intel Xeon), summing to 5.7 min."]}}